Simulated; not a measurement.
{"formula": "La2YSn2", "space_group": "P4/mbm", "property": "magnetic ground state among collinear orders", "method": {"name": "r²SCAN", "program": "dft", "known_error": "On metals with no moment on V to Ni or in an f shell in our tests, it told rightly whether a magnet has a net moment or is an antiferromagnet in 4 of 7, gave moments to 7 of 18 that have no magnetic order, and made weak magnets' moments several times too large. Its competing phases and elements may have used any of our builds. Put on one zero, their energies agreed within 0.13 meV per atom in nine of ten, but about one magnetic run in fifty ended in another state."}, "notes": ["The moments are spins alone, and a site's is that within a sphere whose radius is about 0.4 of its atom's shortest bond.", "The values with spin–orbit coupling rest on a further run, with no atom moved and the spins started along c. All the others leave it out."], "caution": "Some of these results are doubtful; see the notes after them.", "structure": {"cell": {"a": 8.236, "c": 4.733}, "sites": [["La", "4g", 0.1723, 0.6723, 0], ["Y", "2b", 0, 0, 0.5], ["Sn", "4h", 0.3712, 0.8712, 0.5]], "relaxed_in": "r²SCAN", "starting_structure": "a calculated one from the Alexandria database"}, "values": {"magnetic_order": "ferromagnetic", "kind_of_order_is_decided_in_this_method": true, "net_moment_μB_per_formula_unit": 0.67, "magnetisation_T": 0.048, "site_moments_μB": {"La": 0.08, "Y": 0.13}, "spin_polarisation_at_fermi_level_percent": -8, "with_spin_orbit": {"net_spin_moment_μB_per_formula_unit": 0.69}, "without_it_on_the_same_k_points": {"net_spin_moment_μB_per_formula_unit": 0.7}, "list_of_orders": [{"order": "parallel spins", "energy_meV_per_magnetic_atom": 0}, {"order": "no moments", "energy_meV_per_magnetic_atom": 4.3}]}, "ground_state": {"method": "r²SCAN", "program": "dft", "energy_above_hull_meV_per_atom": 25}, "notes_on_the_results": {"notes": ["By their coarse meshes of k-points, the list's energies can be several meV off.", "The polarisation is averaged over about 0.1 eV, and is negative since it favours the minority spin.", "DFT often gives a metal weak moments that the real one lacks, so this one's may not be real.", "This is the lowest state found from six collinear starts. The list's distances and energies, per La or Y atom, are from rougher runs with fewer k-points, on the structure relaxed from parallel spins. With the two compared states relaxed and with the full k-points, the best other state lies 4.6 meV per La or Y atom higher."]}}